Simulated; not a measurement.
{"series": "Exchange of hydroxide, oxide or water for C₂H₅NO₂, to give W(VI) with n × glycinate, at a net charge of 0", "what_changes": "the number of ligands, n", "about": "These values are gathered from the members' own records, and the series may have further members that aren't given here. A pair of members is compared in the methods that have both. The methods disagree on it if two put it in opposite orders, each by more than any stated margin, and it's otherwise too close to tell if one is within that margin. Signs are counted likewise. A percentage is null where the mean size is within the margin. Agreement between methods doesn't show that they're right.", "quantities": [{"quantity": "log₁₀ K of exchange, with 12 outer waters", "methods_and_checks": ["Single points in def2-TZVPD and SMD water, with any CCSD(T) in a local approximation (DLPNO) and near its basis limit, on B3LYP-D4's structures and vibrations of the lowest forms that a learned potential proposed, at 25 °C. Any CCSD(T) has ωB97M-V's outer waters. All methods share their arrangements, which scatter by about 6 kJ/mol a solute, so small differences between members may be chance. We found too few measured constants of this sort to check it. As a rough guide, this is the check of our binding constants. Against 553 binding constants that were measured, or follow from measured constants, ωB97M-V's values with 12 outer waters were 2.5 powers of ten off on average (50% of their mean size), with a mean error of +1.8.", "The local approximation can err more for a metal's oxo ions than for other species. On seven such reactions it was within 0.04 eV of canonical CCSD(T) for four, and off by 1.0, 2.2 and 2.3 powers of ten for the rest, the last being for HMnO₄'s pKa with no outer waters, which it puts at −2.0 against the canonical −4.3 (about 50% off)."], "members": [{"member": "n = 1", "note": "[WO₂(OH)₂(H₂O)₂] + C₂H₅NO₂ ⇌ [WO₂(C₂H₄NO₂)(OH)(H₂O)] + 2 H₂O.", "ωB97M-V": 1.8, "PBE0-D3(BJ)": 2.1, "r²SCAN-D4": 0.2, "CCSD(T)": 2.8}, {"member": "n = 2", "note": "[WO₂(C₂H₄NO₂)(OH)(H₂O)] + C₂H₅NO₂ ⇌ [WO₂(C₂H₄NO₂)(C₂H₅NO₂)(OH)] + H₂O.", "ωB97M-V": -2.1, "PBE0-D3(BJ)": -1.8, "r²SCAN-D4": -2.7, "CCSD(T)": -1.8}], "agreement": {"margin": 0.5, "all methods": {"on_each_member's_sign": {"agree": 1, "disagree": 0, "too_close_to_tell": 1}, "on_each_pair's_order": {"agree": 1, "disagree": 0}}, "PBE0-D3(BJ) against ωB97M-V": {"on_each_member's_sign": {"agree": 2, "disagree": 0}, "on_each_pair's_order": {"agree": 1, "disagree": 0}, "mean_difference": 0.3, "mean_absolute_difference_as_percent_of_the_mean_size": 15.4, "mean_absolute_difference_in_changes_between_members_as_percent_of_their_mean_size": 0.0}, "r²SCAN-D4 against ωB97M-V": {"on_each_member's_sign": {"agree": 1, "disagree": 0, "too_close_to_tell": 1}, "on_each_pair's_order": {"agree": 1, "disagree": 0}, "mean_difference": -1.1, "mean_absolute_difference_as_percent_of_the_mean_size": 56.4, "mean_absolute_difference_in_changes_between_members_as_percent_of_their_mean_size": 25.6}, "CCSD(T) against ωB97M-V": {"on_each_member's_sign": {"agree": 2, "disagree": 0}, "on_each_pair's_order": {"agree": 1, "disagree": 0}, "mean_difference": 0.65, "mean_absolute_difference_as_percent_of_the_mean_size": 33.3, "mean_absolute_difference_in_changes_between_members_as_percent_of_their_mean_size": 17.9}}}, {"quantity": "log₁₀ K of exchange, with no outer waters", "methods_and_checks": ["Single points in def2-TZVPD and SMD water, with any CCSD(T) in a local approximation (DLPNO) and near its basis limit, on B3LYP-D4's structures and vibrations of the lowest forms that a learned potential proposed, at 25 °C. Each species' form was chosen by ωB97M-V, allowing for outer waters, and so needn't be its lowest without them, or in another method. We found too few measured constants of this sort to check it. As a rough guide, this is the check of our binding constants. Against 553 binding constants that were measured, or follow from measured constants, ωB97M-V's values with no outer waters were 9.3 powers of ten off on average (185% of their mean size), with a mean error of +9.3.", "The local approximation can err more for a metal's oxo ions than for other species. On seven such reactions it was within 0.04 eV of canonical CCSD(T) for four, and off by 1.0, 2.2 and 2.3 powers of ten for the rest, the last being for HMnO₄'s pKa with no outer waters, which it puts at −2.0 against the canonical −4.3 (about 50% off)."], "members": [{"member": "n = 1", "note": "[WO₂(OH)₂(H₂O)₂] + C₂H₅NO₂ ⇌ [WO₂(C₂H₄NO₂)(OH)(H₂O)] + 2 H₂O.", "ωB97M-V": 4.3, "PBE0-D3(BJ)": 4.5, "r²SCAN-D4": 2.7, "LC-ωPBE-D3(BJ)": 5.1, "CCSD(T)": 5.3}, {"member": "n = 2", "note": "[WO₂(C₂H₄NO₂)(OH)(H₂O)] + C₂H₅NO₂ ⇌ [WO₂(C₂H₄NO₂)(C₂H₅NO₂)(OH)] + H₂O.", "ωB97M-V": 2.9, "PBE0-D3(BJ)": 2.7, "r²SCAN-D4": 2.7, "LC-ωPBE-D3(BJ)": 3.2, "CCSD(T)": 3.2}], "agreement": {"margin": 0.5, "all methods": {"on_each_member's_sign": {"agree": 2, "disagree": 0}, "on_each_pair's_order": {"agree": 0, "disagree": 0, "too_close_to_tell": 1}}, "PBE0-D3(BJ) against ωB97M-V": {"on_each_member's_sign": {"agree": 2, "disagree": 0}, "on_each_pair's_order": {"agree": 1, "disagree": 0}, "mean_difference": 0.0, "mean_absolute_difference_as_percent_of_the_mean_size": 5.6, "mean_absolute_difference_in_changes_between_members_as_percent_of_their_mean_size": 28.6}, "r²SCAN-D4 against ωB97M-V": {"on_each_member's_sign": {"agree": 2, "disagree": 0}, "on_each_pair's_order": {"agree": 0, "disagree": 0, "too_close_to_tell": 1}, "mean_difference": -0.9, "mean_absolute_difference_as_percent_of_the_mean_size": 25.0, "mean_absolute_difference_in_changes_between_members_as_percent_of_their_mean_size": 100.0}, "LC-ωPBE-D3(BJ) against ωB97M-V": {"on_each_member's_sign": {"agree": 2, "disagree": 0}, "on_each_pair's_order": {"agree": 1, "disagree": 0}, "mean_difference": 0.55, "mean_absolute_difference_as_percent_of_the_mean_size": 15.3, "mean_absolute_difference_in_changes_between_members_as_percent_of_their_mean_size": 35.7}, "CCSD(T) against ωB97M-V": {"on_each_member's_sign": {"agree": 2, "disagree": 0}, "on_each_pair's_order": {"agree": 1, "disagree": 0}, "mean_difference": 0.65, "mean_absolute_difference_as_percent_of_the_mean_size": 18.1, "mean_absolute_difference_in_changes_between_members_as_percent_of_their_mean_size": 50.0}}}, {"quantity": "the product's shortest bond from the centre to that ligand, in Å", "methods_and_checks": ["B3LYP-D4 in C-PCM water, with no outer waters. Each species' form was chosen by ωB97M-V, allowing for outer waters, and so needn't be its lowest without them, or in another method."], "members": [{"member": "n = 1", "note": "In [WO₂(C₂H₄NO₂)(OH)(H₂O)].", "B3LYP-D4": 2.037}, {"member": "n = 2", "note": "In [WO₂(C₂H₄NO₂)(C₂H₅NO₂)(OH)].", "B3LYP-D4": 2.048}]}]}